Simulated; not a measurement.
{"formula": "C12H14CdCl2N2", "space_group": "P2_1/c", "property": "effective masses", "method": {"name": "r²SCAN+rVV10 without spin–orbit coupling or phonons, as the bare bands' conductivity masses, averaged over each edge's carriers at 300 K", "program": "The DFT code and BoltzTraP2 26.3.1"}, "notes": ["A carrier's mass is the harmonic mean over directions.", "The distance to the next band is the least at one k-point, among the states within 0.1 eV of the edge.", "Coordinates of k are in the reciprocal axes of the conventional cell.", "The remaining notes are on the crystal's structure and ground state.", "The gap in r²SCAN+rVV10 is typically 20 to 30% too narrow, by our tests."], "caution": "Some of these results are doubtful; see the notes after them.", "values": {"electron_mass_mₑ": 3.7, "electron_masses_by_direction_mₑ": {"at 9° from c": 2.2, "at 9° from the normal to the bc plane": 4.1, "along b": 9.8}, "electron_density_of_states_mass_mₑ": 3.8, "effective_density_of_conduction_states_at_300_K_per_cm3": 1.9e+20, "conduction_bottom_at": "zone-boundary point k = (0.5, 0, 0)", "distance_to_the_next_conduction_band_eV": 0.0, "hole_mass_mₑ": 2.3, "hole_masses_by_direction_mₑ": {"along a": 0.8, "along b": 30, "along c": 48}, "hole_density_of_states_mass_mₑ": 4.5, "effective_density_of_valence_states_at_300_K_per_cm3": 2.4e+20, "valence_top_at": "Γ", "distance_to_the_next_valence_band_eV": 0.0}, "structure": {"cell": {"a": 3.79, "b": 14.585, "c": 11.398, "beta": 88.74}, "sites": [["N", "4e", 0.0087, 0.1563, 0.0525], ["H", "4e", 0.0717, 0.0891, 0.6403], ["H", "4e", 0.0143, 0.5721, 0.1119], ["H", "4e", 0.2279, 0.6979, 0.5989], ["H", "4e", 0.2499, 0.1254, 0.2069], ["H", "4e", 0.2982, 0.2095, 0.7697], ["H", "4e", 0.3609, 0.646, 0.1493], ["H", "4e", 0.4149, 0.5685, 0.031], ["Cd", "2a", 0, 0, 0], ["C", "4e", 0.0544, 0.1604, 0.614], ["C", "4e", 0.1107, 0.7219, 0.5185], ["C", "4e", 0.093, 0.685, 0.9925], ["C", "4e", 0.152, 0.1811, 0.1538], ["C", "4e", 0.1792, 0.228, 0.6876], ["C", "4e", 0.2284, 0.6145, 0.0757], ["Cl", "4e", 0.5104, 0.0339, 0.8419]], "relaxed_in": "r²SCAN+rVV10", "starting_structure": "a measured one from the Crystallography Open Database"}, "ground_state": {"method": "r²SCAN+rVV10", "program": "dft", "energy_above_hull_meV_per_atom": 148, "magnetic_order": "none"}, "notes_on_the_results": {"notes": ["The remaining notes are on the crystal's structure and ground state.", "Its volume ends 6% smaller than in the measured structure from which it began. The calculation leaves out thermal and zero-point expansion."], "on_the_method": {"known_error": "We have no test on bands as narrow as its electrons', whose masses depend strongly on the functional, and whose real carriers often hop as small polarons, while in our tests the holes' masses of nine semiconductors were 13% off HSE06's."}}, "run_times": {"this_property": ["r²SCAN+rVV10 single point with band energies, 5 runs (62 atoms, 16 k-points): from 15 s (bands at 38 k-points) to 66 s (bands at 320 k-points) on 16 vCPUs (AMD EPYC), summing to 3.4 min.", "BoltzTraP2, band interpolation and Boltzmann transport (62 atoms, 10 bands, 360 irreducible k-points): 5 s on 4 vCPUs (AMD EPYC).", "Together these used 54 vCPU-minutes."]}}